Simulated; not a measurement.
{"formula": "Ta4FeGe3", "space_group": "I4/mcm", "property": "electric field gradients and quadrupole couplings", "method": {"name": "r²SCAN", "program": "dft", "known_error": "In our tests on 74 crystals, none a known magnet or with a U, 83 quadrupole couplings lay typically 10% from the measured ones, but small ones can be far off, and in four salts with nearly degenerate d orbitals Fe's Mössbauer splittings were mostly 1.6 to 3 times too large."}, "notes": ["The gradients are for atoms at rest. Vzz is the tensor's principal value of largest size. A coupling is the size of eQVzz/h, for the isotope's tabulated quadrupole moment Q (Stone, IAEA, INDC(NDS)-0833, 2021). A site's number counts its element's sites in the structure's order.", "Spin–orbit coupling is left out, which can move the gradients at and beside Ta. In our tests it moved some heavy elements' by next to nothing, and Bi's in Bi₂Se₃ by over half.", "The gradients are those of the magnetic state, whose order, uneven filling of the orbitals or slight distortion can give a site a gradient or an asymmetry that the structure's symmetry forbids. Where it makes a site's atoms differ, the largest is given. An NQR line leaves out the hyperfine field of that order, which would split it.", "The remaining notes are on the crystal's structure and ground state.", "r²SCAN puts the magnetic metals Cr, Fe and Co too low in energy beside many of their compounds, so one that has been made can seem unstable, most of all where that element is among its competing phases.", "r²SCAN can give a metal moments that are too large, or that the real one lacks, and can choose the wrong order."], "caution": "Some of these results are doubtful; see the notes after them.", "values": {"sites": {"Ta": {"Vzz_1e21_V_per_m2": 11.9, "asymmetry": 0.41, "isotope": "181Ta", "quadrupole_coupling_size_MHz": 915, "highest_NQR_line_MHz": 193}, "Fe": {"Vzz_1e21_V_per_m2": -5.29, "asymmetry": 0.0}, "Ge1": {"Vzz_1e21_V_per_m2": 9.93, "asymmetry": 0.0, "Vzz_axis": "along c (towards a neighbouring Ge)", "isotope": "73Ge", "quadrupole_coupling_size_MHz": 47.1, "highest_NQR_line_MHz": 7.84}, "Ge2": {"Vzz_1e21_V_per_m2": 5.23, "asymmetry": 0.19, "Vzz_axis": "along c", "isotope": "73Ge", "quadrupole_coupling_size_MHz": 24.8, "highest_NQR_line_MHz": 4.12}}}, "structure": {"cell": {"a": 10.07, "c": 4.959}, "sites": [["Ta", "16k", 0.0808, 0.2203, 0], ["Fe", "4b", 0, 0.5, 0.25], ["Ge", "4a", 0, 0, 0.25], ["Ge", "8h", 0.1572, 0.6572, 0]], "relaxed_in": "r²SCAN", "starting_structure": "a calculated one from the Alexandria database"}, "ground_state": {"method": "r²SCAN", "program": "dft", "energy_above_hull_meV_per_atom": 41, "magnetic_order": "ferromagnetic", "kind_of_order_is_decided_in_this_method": false}, "notes_on_the_results": {"notes": ["By Löwdin's projections, Ge1's p orbital along the axis of Vzz holds 0.86 electrons, and the two across it 1.08 each on average; Ge2's p orbital along the axis of Vzz holds 1.04 electrons, and the two across it 1.09 each on average. These counts move charge from anions to cations, so they compare only between sites with like neighbours, and to about 0.03 electron. In our tests such counts followed large changes of a gradient, but not always those of about 10%.", "At Ta and Fe, a coarser mesh of k-points may change the gradient by up to a quarter, or by 0.04 × 10²¹ V/m² where it is small.", "The remaining notes are on the crystal's structure and ground state.", "The magnetic order is undecided, since the lowest states are too close to rank with confidence."]}, "run_times": {"this_property": ["r²SCAN single point with electric field gradients, 2 runs (16 atoms, spin-polarised): 24 s (360 k-points) and 2.4 min (1,029 k-points) on 16 vCPUs.", "r²SCAN single point (16 atoms, 384 k-points, spin-polarised): 38 s on 16 vCPUs (AMD EPYC).", "Together these used 54 vCPU-minutes."]}}